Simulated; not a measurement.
{"formula": "BiPdO3", "space_group": "P2_1/m", "property": "refractive index and optical absorption", "method": {"name": "r²SCAN by independent particles, moved to HSE06's gap, without excitons, local fields, phonons or spin–orbit coupling", "program": "dft", "known_error": "In our tests on 54 crystals with direct gaps over 1.2 eV, it missed the refractive index measured below the gap by 3% on average, while Abbe numbers were about a quarter too high, and absorption near the edge was often only half the measured."}, "notes": ["The onsets share the error of HSE06's gap. We have no test on such crystals, and in our tests on nine compounds of Pd, Pt or Ir without moments, none an oxide, fluoride or chloride, HSE06 missed the measured gap by 0.3 eV on average, either way.", "Coordinates of k are in the reciprocal axes of the conventional cell."], "caution": "Some of these results are doubtful; see the notes after them.", "values": {"refractive_index_at_long_wavelengths": 3.16, "electronic_permittivity": 9.98, "refractive_index_at_589_nm": 4.04, "refractive_index_at_589_nm_by_polarisation": {"along b": 3.94, "at 4° from a": 4.0, "nearly perpendicular to the ab plane": 4.19}, "birefringence_at_long_wavelengths": 0.128, "birefringence_at_589_nm": 0.255, "abbe_number": null, "onset_of_direct_absorption_at_1_per_μm_eV": 1.59, "onset_above_band_gap_eV": 0.17, "onset_of_direct_absorption_at_10_per_μm_eV": 2.16, "direct_absorption_at_589_nm_per_μm": 7.6, "efficiency_of_an_ideal_solar_cell_0.5_μm_thick_by_direct_absorption_percent": 27.5}, "structure": {"cell": {"a": 5.793, "b": 7.367, "c": 6.284, "beta": 105.39}, "sites": [["Bi", "2e", 0.0036, 0.25, 0.5477], ["Bi", "2e", 0.539, 0.25, 0.0552], ["Pd", "2a", 0, 0, 0], ["Pd", "2d", 0.5, 0, 0.5], ["O", "2e", 0.1091, 0.25, 0.9529], ["O", "2e", 0.3515, 0.25, 0.4987], ["O", "4f", 0.1235, 0.5503, 0.7357], ["O", "4f", 0.3488, 0.5362, 0.1709]], "relaxed_in": "r²SCAN", "starting_structure": "a calculated one from the Alexandria database"}, "ground_state": {"method": "r²SCAN", "program": "dft", "energy_above_hull_meV_per_atom": 49, "magnetic_order": "none"}, "notes_on_the_results": {"notes": ["Every transition is moved up by 0.77 eV, which makes the least direct gap 1.43 eV, as in HSE06. That is also its band gap, to within 0.02 eV.", "The transition across r²SCAN's least direct gap, at the zone-boundary point k = (0.5, 0, −0.5), is forbidden or nearly so: its Kane energy 2|p|²/m is under 0.01 eV. The first transition at that point whose mean Kane energy is 1 eV or more lies 1.81 eV higher.", "Some polarisation reaches 1 per μm at 1.57 eV, and at 1.67 eV all of them do, a spread of 0.11 eV. The first polarisation lies along b and the last at 11° from c, 90° apart.", "Up to 8 eV, the mean ε₂, smoothed by 0.1 eV, has peaks of 12 at 3.1 eV and 8.1 at 5.2 eV.", "Light of 589 nm lies above the direct gap, so the index there is the real part of a complex one, which we haven't tested and which can change fast with the wavelength. The mean index doesn't rise from 656 nm to 486, where it is 3.73 and 3.60, so it has no Abbe number.", "Sunlight (AM1.5G) offers 32.0 mA/cm² above the band gap of 1.42 eV, of which a film 500 nm thick on a mirror, with no reflection at its front, absorbs 26.7. With only the radiative loss of a perfect absorber with that gap, a film's efficiency would be 27.5%. That is as uncertain as the absorption near the edge.", "The shift exceeds the gap that it corrects, so the strength of the absorption near the edge is uncertain. If p, d or f levels of Bi form a band edge, spin–orbit coupling mixes them, which can brighten a weak or forbidden transition, though not one that parity forbids, and can shrink the spread between polarisations.", "Spin–orbit coupling, which is left out, narrows the least direct gap by 0.06 eV, and may move the onsets by as much.", "The remaining notes are on the crystal's structure and ground state.", "Only estimates put some other structures of this formula higher, so one may still be lower. They rest partly on stored DFT results in the DFT code's r²SCAN+rVV10, shifted by a fit to the scale of the DFT code's r²SCAN, and partly on a structure that a learned potential relaxed, and DFT didn't.", "In our tests on compounds of Rh, Ir, Pd, Pt or Au with oxygen or a halogen, so narrow a gap in r²SCAN was typically 45 to 65% narrower than HSE06's, which may itself be too wide."]}, "run_times": {"this_property": ["HSE06 single point with band energies (20 atoms, 60 k-points, bands at 9 k-points): 45 s on 16 vCPUs (AMD EPYC).", "r²SCAN single point with independent-particle optics (20 atoms, 144 k-points, 72-point k-mesh for the optics, 180 bands, k·p interpolation between the k-points): 52 s on 16 vCPUs (AMD EPYC).", "r²SCAN single point with independent-particle optics (20 atoms, 144 k-points, 1 k-point for the optics, 46 empty bands): 17 s on 16 vCPUs (AMD EPYC).", "Together these used 30 vCPU-minutes."]}}